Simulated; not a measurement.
{"formula": "YMgInSn", "space_group": "Pmmm", "property": "optical response and colour of a metal", "method": {"name": "r²SCAN", "program": "dft", "known_error": "In our tests on 21 metals, its reflectance near 633 nm missed the measured one by 4 percentage points in the median, but by 19 to 28 in copper, TiN and AuAl₂, and in an earlier test by 38 in VN."}, "notes": ["The spectrum is that of independent particles, without local fields or spin–orbit coupling. The free electrons' damping isn't calculated, but taken as 0.1 eV. The transitions between bands are smeared by 0.1 eV, and their lifetimes, which would smooth peaks and dips, are left out.", "A reflectance is a flat surface's at normal incidence, and the colour is that of its mirror reflection in daylight. They and ε are means over polarisations. The film is free-standing and has that mean ε, and the sunlight is AM1.5G. The sphere is far smaller than the wavelength, and a value for a range is a mean over photon energy.", "The lowest plasmon is taken as the first energy at which ε₁ rises through zero with an ε₂ under 2, or under 5 if that zero is sharp. The strongest peak of energy loss can lie far higher. Over 8 eV ε₁ often grazes zero, so the plasmon can be many eV wide, and another zero could have counted. Its energy hasn't been tested against measurement."], "values": {"unscreened_plasma_energy_of_free_electrons_eV": 5.83, "least_unscreened_plasma_energy_over_polarisations_eV": 5.65, "polarisation_of_plasmon_and_onset": "none, as they are those of the mean ε", "lowest_plasmon_eV": 12.9, "interband_onset_eV": null, "reflectance_percent": {"450 nm": 63, "550 nm": 63, "633 nm": 65, "650 nm": 66}, "permittivity_at_633_nm": {"ε1": -11, "ε2": 22}, "interband_ε2": {"0.5 eV": 44, "0.75 eV": 27, "1 eV": 25, "1.25 eV": 23, "1.5 eV": 33, "2 eV": 21, "3 eV": 11, "5 eV": 8.4}, "plasmonic_quality_−ε1/ε2_at_633_nm": 0.49, "colour_CIELAB": {"L*": 84, "a*": 1, "b*": 1, "C*": 1}, "sunlight_absorbed_by_an_opaque_piece_percent": 34, "daylight_through_a_10_nm_film_percent": 21, "width_of_hyperbolic_range_eV": 0.0, "absorption_of_a_small_sphere_in_water_um2_per_um3": {"400 to 700 nm": 16, "700 to 1350 nm": 4.9}, "mean_interband_ε2_from_800_to_2500_nm": 28}, "structure": {"cell": {"a": 4.426, "b": 4.625, "c": 4.738}, "sites": [["Y", "1a", 0, 0, 0], ["Mg", "1g", 0, 0.5, 0.5], ["In", "1d", 0.5, 0, 0.5], ["Sn", "1f", 0.5, 0.5, 0]], "relaxed_in": "r²SCAN", "starting_structure": "a calculated one from the Alexandria database"}, "ground_state": {"method": "r²SCAN", "program": "dft", "energy_above_hull_meV_per_atom": 35, "magnetic_order": "none"}, "notes_on_the_results": {"notes": ["The free electrons' plasma energy is 5.83 eV (6.0 along a, 5.6 along b and 5.8 along c). The mean ε₁ first rises through zero at 1.40 eV, but with an ε₂ of 28 that is too damped to count as a plasmon. The lowest zero that is sharp, or has little loss, is the plasmon at 12.90 eV.", "Up to 8 eV, the mean ε₂ of the transitions between bands has a local peak of 34 at 1.6 eV. It is already over 1 at 0.3 eV, the lowest energy that is looked at, so no onset is given. A clear window, in which it stays under 1 just above the plasmon, is looked for only where the plasmon lies under 5 eV.", "At 633 nm, by axis, ε is −4.7 + 19i along a, −12 + 24i along b and −16 + 25i along c. Depending on the polarisation, it reflects 58% along a, 68% along b and 71% along c, a contrast of 13 points.", "The absorption of a small sphere of it in water has no strong, clear peak between 0.5 and 5 eV, but rises to 63 μm² per μm³ by 5 eV. The sphere's plasmon needs ε₁ near −3.5 and a small ε₂.", "From 1.34 eV to 1.52 eV, ε₁ is negative for one polarisation and positive for another. But to count as hyperbolic it has to be larger in size than ε₂ in both, and no such range is 0.05 eV wide. Within that stretch it comes nearest at 1.39 eV, where ε is −2.4 + 21i along a, −1.9 + 32i along b and 3.7 + 31i along c."]}, "run_times": {"this_property": ["r²SCAN single point with independent-particle optics (4 atoms, 588 k-points, 294-point k-mesh for the optics, 58 bands, k·p interpolation between the k-points): 33 s on 4 vCPUs (AMD EPYC)."]}}